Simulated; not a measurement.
{"formula": "BaAg2SnTeS3", "space_group": "P1", "property": "Seebeck coefficient against doping and temperature", "of": {"carriers": "electrons"}, "method": {"name": "Boltzmann equation at a constant relaxation time, on r²SCAN's bands with spin–orbit coupling and without rVV10", "program": "The DFT code and BoltzTraP2 26.3.1", "known_error": "In our tests on 18 doped crystals with gaps under 1 eV in r²SCAN, it missed 76 measured coefficients by 24 μV/K in the median, and nine in ten by under 100."}, "notes": ["BoltzTraP2 interpolated the bands from 398 k-points that symmetry leaves distinct, and misses further points near the edges by about 1 meV.", "Each mass is that of one parabolic band with as many electrons and the same conductivity or Seebeck coefficient. Those are of the electrons alone, and count the undoped crystal's own among them.", "The values without an axis are for grains of all orientations side by side. In so low a symmetry the axes are the conductivity's principal ones, which are found anew at each doping and temperature.", "While one sign of carrier conducts, the coefficient depends on how the relaxation time changes with energy, and not on its length. The second set of values has scattering in proportion to the density of states, which in doped crystals missed measurements by more, nearly always falling short, and sometimes had the wrong sign.", "Doping only moves the Fermi level in the static crystal's bands, which is crude at 10²¹ per cm³. Phonon drag and polarons are left out, and whether the crystal can be so doped or so heated isn't calculated.", "The remaining notes are on the crystal's structure and ground state.", "r²SCAN+rVV10 puts Cu's and Ag's filled d levels too high, so such a compound's gap is typically 0.6 to 1.1 eV too narrow, and can close."], "caution": "Some of these results are doubtful; see the notes after them.", "structure": {"cell": {"a": 6.389, "b": 6.461, "c": 6.669, "alpha": 112.55, "beta": 114.4, "gamma": 99.25}, "sites": [["Ag", "1a", 0, 0, 0], ["Ag", "1a", 0.3959, 0.3337, 0.018], ["Ba", "1a", 0.2113, 0.6538, 0.5408], ["Sn", "1a", 0.661, 0.1116, 0.4729], ["Te", "1a", 0.0372, 0.5102, 0.9189], ["S", "1a", 0.2908, 0.143, 0.4709], ["S", "1a", 0.6545, 0.1035, 0.1055], ["S", "1a", 0.7195, 0.7677, 0.5132]], "relaxed_in": "r²SCAN+rVV10", "starting_structure": "a calculated one from the Open Quantum Materials Database"}, "values": {"net_doping_per_cm3": [1e+18, 1e+19, 1e+20, 1e+21], "seebeck_coefficient_microvolt_per_K": {"300 K": [-358, -181, -94, -56], "600 K": [-523, -334, -188, -91], "900 K": [-455, -437, -259, -113]}, "seebeck_coefficient_with_scattering_by_density_of_states_microvolt_per_K": {"300 K": [-288, -105, 1, 26], "600 K": [-398, -205, -44, 40], "900 K": [-328, -295, -114, 20]}, "seebeck_coefficient_by_axis_microvolt_per_K": {"best conducting": {"300 K": [-358, -180, -95, -56], "600 K": [-525, -336, -192, -91], "900 K": [-468, -440, -262, -113]}, "second": {"300 K": [-355, -178, -90, -59], "600 K": [-515, -326, -185, -94], "900 K": [-406, -434, -260, -117]}, "third": {"300 K": [-363, -188, -95, -49], "600 K": [-532, -341, -186, -84], "900 K": [-499, -435, -253, -108]}}, "conductivity_over_relaxation_time_1e18_per_ohm_m_s": {"300 K": [0.086, 0.83, 6.0, 29], "600 K": [0.059, 0.57, 4.5, 24], "900 K": [0.044, 0.34, 3.0, 19]}, "conductivity_over_relaxation_time_by_axis_1e18_per_ohm_m_s": {"best conducting": {"300 K": [0.12, 1.1, 8.2, 43], "600 K": [0.081, 0.78, 6.2, 34], "900 K": [0.06, 0.48, 4.3, 27]}, "second": {"300 K": [0.084, 0.8, 5.6, 27], "600 K": [0.055, 0.52, 4.1, 22], "900 K": [0.041, 0.31, 2.7, 17]}, "third": {"300 K": [0.056, 0.54, 4.3, 17], "600 K": [0.041, 0.39, 3.2, 15], "900 K": [0.03, 0.24, 2.1, 12]}}, "undoped_seebeck_coefficient_microvolt_per_K": {"600 K": -36, "900 K": 100}, "undoped_seebeck_coefficient_with_scattering_by_density_of_states_microvolt_per_K": {"600 K": -122, "900 K": 140}, "undoped_seebeck_coefficient_by_axis_microvolt_per_K": {"best conducting": {"600 K": 34, "900 K": 160}, "second": {"600 K": -44, "900 K": 85}, "third": {"600 K": -183, "900 K": -20}}, "undoped_conductivity_over_relaxation_time_1e18_per_ohm_m_s": {"600 K": 0.001, "900 K": 0.029}, "undoped_conductivity_over_relaxation_time_by_axis_1e18_per_ohm_m_s": {"best conducting": {"600 K": 0.0014, "900 K": 0.042}, "second": {"600 K": 0.001, "900 K": 0.029}, "third": {"600 K": 0.00062, "900 K": 0.017}}, "undoped_carriers_of_each_sign_per_cm3": {"600 K": 8800000000000000.0, "900 K": 3.4e+17}, "fermi_level_above_the_conduction_band_bottom_eV": {"300 K": [-0.04, 0.03, 0.15, 0.31], "600 K": [-0.16, -0.04, 0.1, 0.28], "900 K": [-0.34, -0.17, 0.02, 0.23]}, "conductivity_mass_in_electron_masses": {"300 K": [0.33, 0.34, 0.47, 0.97], "600 K": [0.48, 0.5, 0.63, 1.2], "900 K": [0.81, 0.83, 0.93, 1.5]}, "seebeck_mass_in_electron_masses": {"300 K": [0.35, 0.38, 0.72, 1.9], "600 K": [0.63, 0.67, 0.94, 1.6], "900 K": [1.0, 1.0, 1.1, 1.4]}, "highest_power_factor_over_relaxation_time_1e10_W_per_m_K2_s": {"300 K": 9.7, "600 K": 22, "900 K": 28}, "doping_at_that_power_factor_per_cm3": {"300 K": 7e+20, "600 K": 5e+20, "900 K": 5e+20}, "seebeck_coefficient_at_that_power_factor_microvolt_per_K": {"300 K": -66, "600 K": -121, "900 K": -160}, "with_a_coefficient_of_at_least_100_microvolt_per_K": {"highest_power_factor_over_relaxation_time_1e10_W_per_m_K2_s": {"300 K": 4.8}, "doping_at_that_power_factor_per_cm3": {"300 K": 7e+19}, "seebeck_coefficient_at_that_power_factor_microvolt_per_K": {"300 K": -100}}, "gap_of_these_bands_eV": 0.82}, "ground_state": {"method": "r²SCAN+rVV10", "program": "dft", "energy_above_hull_meV_per_atom": 56, "magnetic_order": "none"}, "notes_on_the_results": {"notes": ["The undoped crystal's own electrons and holes change the coefficient by 10 μV/K or more up to 10¹⁸ per cm³ at 900 K, and the second set's often at heavier doping and lower temperature too. Those values hang on the gap, and on giving electrons and holes the same relaxation time. r²SCAN usually makes a gap too narrow. HSE06 gives these bands a gap of 1.31 eV.", "The bands have a gap of 0.82 eV, against a gap of 0.83 eV without spin–orbit coupling.", "Within 0.3 eV of their bottom, the conduction bands have minima at Γ (one valley), at the zone-boundary point k = (0.5, 0.5, −0.5) (one valley, 0.10 eV higher), at a point near k = (0.01, −0.57, 0.28) (2 valleys, in one spin–orbit branch, 0.20 eV higher) and at a point near k = (0.01, −0.57, 0.29) (2 valleys, in one spin–orbit branch, 0.23 eV higher). Here k is in the reciprocal axes of the conventional cell. Valleys with a barrier of under 15 meV between them count as one. Where the coupling parts the spins, a valley that is named for a point may lie beside it.", "The undoped values hang on the gap, and the coefficient above all on the assumption that electrons and holes have the same relaxation time. At 600 K they hold only for a perfect crystal, since a real one's defects can outnumber so few carriers. At 300 K the gap is too wide for the sums to give them.", "The highest power factor is sought among the dopings of 10¹⁷ to 10²¹ per cm³ that give the coefficient the carriers' own sign, and leave the Fermi level within 0.5 eV of the gap. At 300 K its coefficient is under 100 μV/K in size, so the carriers' own conduction of heat would leave a poor thermoelectric."]}, "run_times": {"this_property": ["r²SCAN single point, 2 runs (8 atoms): 11 s (4×4×4 k-mesh) and 28 s (180 k-points) on 4 vCPUs (AMD EPYC).", "r²SCAN single point with band energies (8 atoms, 5×5×5 k-mesh, bands at 322 k-points): 27 s on 16 vCPUs (AMD EPYC).", "r²SCAN single point with band energies, 2 runs (8 atoms, 5×5×5 k-mesh): 20 s (bands at 15 k-points) and 21 s (bands at 30 k-points) on 4 vCPUs (AMD EPYC).", "r²SCAN+SOC single point with band energies, 3 runs (8 atoms, 100 k-points): from 64 s (bands at 92 k-points) to 68 s (bands at 152 k-points) on 16 vCPUs, summing to 3.3 min.", "BoltzTraP2, band interpolation and Boltzmann transport (8 atoms, 6 bands, 398 irreducible k-points): 8 s on 4 vCPUs (AMD EPYC).", "BoltzTraP2, band interpolation and search for valleys (8 atoms, 6 bands, 398 irreducible k-points): 5 s on 4 vCPUs (AMD EPYC).", "Together these used 66 vCPU-minutes."]}}